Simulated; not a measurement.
{"formula": "CdCO3", "space_group": "R-3c", "property": "a structure, formation energy and energy above competing phases from up to four learned potentials", "method": {"name": "a look by learned potentials, starting from the crystal as relaxed in r²SCAN", "program": "UPET 0.3.1; MACE 0.3.16; ASE 3.30", "run_in": "the learned potential PET-MAD", "as_run": ["Learned potentials relaxed the crystal again, with its symmetry kept, so the structure and all values here come from their relaxations and not from DFT's. They give no moments and no gap. This is PET-MAD's structure."], "in_general": "Up to four learned potentials, and not DFT, relax the crystal, its elements and its likeliest competing phases: PET-MAD 1.6 and PET-OMATPES, which learned r²SCAN, and PET-OMat and MACE-MPA-0, which learned PBE. The first that suits it gives the values. None has dispersion or tells magnetic orders apart. For nine in ten dense, nonmagnetic crystals, volume was within 1% of r²SCAN's, and energy above competing phases within 25 meV per atom. ASE relaxes each structure, and our own scripts compare their energies. A gas is taken as a solid, with a fixed correction to r²SCAN's gas in the potentials that learned that functional."}, "notes": ["potential | learned from | space group | volume (Å³ per atom) | formation energy (eV per atom) | height above the lowest mixture (meV per atom)", "Fixed settings of the potentials' relaxations of a crystal and its competing phases, unless a run says otherwise: BFGS moves the atoms and the cell together, in steps of up to 0.15 Å, until the forces are under 0.003 eV/Å or ten energies in a row lie within 0.04 meV per atom. It stops after 300 steps, or fewer in a cell of over 20 atoms, and has then settled only if its energy moved by under 2 meV per atom in the last fifth of those steps."], "values": {"volume_in_a_learned_potential_at_its_own_relaxed_structure_in_Å³_per_atom": 11.49, "formation_energy_in_a_learned_potential_at_its_own_relaxed_structures_in_eV_per_atom": -1.513, "energy_above_competing_phases_in_a_learned_potential_at_its_own_relaxed_structures_in_meV_per_atom": -181}, "structure": {"cell": {"a": 4.944, "c": 16.293}, "sites": [["Cd", "6b", 0, 0, 0], ["C", "6a", 0, 0, 0.25], ["O", "18e", 0.2601, 0, 0.25]], "relaxed_in": "r²SCAN", "starting_structure": "a measured one from the Crystallography Open Database"}, "notes_on_the_results": {"notes": ["Learned potentials relaxed the crystal again, with its symmetry kept, so the structure and all values here come from their relaxations and not from DFT's. They give no moments and no gap. This is PET-MAD's structure.", "Relaxed CdCO₃: space group R-3c, 10 atoms in the primitive cell, 11.49 Å³ per atom, 4.98 g/cm³", "{\"group\": \"R-3c\", \"cell\": {\"a\": 4.936, \"c\": 16.335}, \"sites\": [[\"Cd\", \"6b\", 0, 0, 0], [\"C\", \"6a\", 0, 0, 0.25], [\"O\", \"18e\", 0.2604, 0, 0.25]]}", "Neighbours: Cd has 6 O at 2.30 Å [CdO₆ octahedron]. C has 3 O at 1.29 Å. O has 1 C at 1.29 Å and 2 Cd at 2.30 Å. The shortest Cd–Cd distance is 3.94 Å.", "PET-MAD | r²SCAN | R-3c | 11.49 | −1.513 | −181", "PET-OMATPES | r²SCAN | R-3c | 11.54 | −1.457 | −202", "PET-OMat | PBE | R-3c | 12.07 | −1.344 | −155", "MACE-MPA-0 | PBE | R-3c | 11.98 | −1.282 | −143", "Each potential's energies are on its own scale. It relaxed the elements too, and the listed phases that were likeliest to compete: 5 compounds of other formulas. In PET-MAD the energy above these competing phases is −181 meV per atom, which is the height above the mixture.", "In each potential, the lowest mixture is 60% CO₂ (from Alexandria, space group Pa-3) and 40% CdO (from the Materials Project, space group Fm-3m), by atoms.", "Relaxing the crystal took 10 steps in PET-MAD, 13 steps in PET-OMATPES (from PET-MAD's result), 13 steps in PET-OMat and 7 steps in MACE-MPA-0."]}, "run_times": {"this_calculation": ["The learned potentials MACE-MPA-0, PET-MAD, PET-OMat and PET-OMATPES, relaxation in each, 11 runs: from 15 s (2 atoms) to 48 s (8 atoms) on 4 vCPUs (AMD EPYC), summing to 4.4 min."]}}